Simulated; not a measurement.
{"formula": "MoS2", "space_group": "P6_3/mmc", "property": "point defect", "of": {"defect": "interstitial K"}, "method": {"name": "r²SCAN+rVV10 supercell at one k-point, searched from several starting structures in PBEsol, relaxed in VASP, given its energies by single points in our DFT code, corrected for its size, and set against HSE06's band edges, with VASP's changes of energy in a larger supercell of 114 atoms", "program": "VASP 6.6.1 for the supercells' structures, with our DFT code for their energies, our DFT code for the band edges and the permittivity, and pydefect 0.10.1 for the correction", "known_error": "This sort of defect wasn't checked systematically, but donors' levels deeper than 0.1 eV were 0.4 eV from measured ones on average, and anion vacancies' 0.6 eV; formation energies were 0.5 eV off for Schottky and Frenkel pairs, nearly all in halides, and a like calculation of neutral oxygen vacancies was 0.8 eV off; those tests had no larger supercell. All those tests but the oxygen vacancies' had VASP's energies for the supercells, and not our DFT code's. The cells weren't relaxed again in our DFT code, which would usually change the energies only slightly."}, "notes": ["Charges from +1 to −1 were calculated, in a supercell of 54 atoms whose images lie 9.5 Å apart. There, at one mean-value k-point, away from Γ, VASP relaxed eight defect structures with PBEsol, and then, with r²SCAN+rVV10, the best at each charge that the defect held. A relaxation stops, often at its first step in the second functional, once it is predicted to gain under 4 meV more in the first or 8 meV in the second, and that gain is counted. One that runs out of steps may have up to 50 meV left. The size correction (after Kumagai and Oba) uses a static permittivity of 5.8 to 14.8 by axis.", "Only its likeliest places were calculated, so a lower one may have been missed. Only the nearest neighbours are listed, so longer bonds may be left out."], "caution": "Some of these results are doubtful; see the notes after them.", "values": {"host_band_gap_eV": 1.47, "stable_charges": [1, 0], "transition_levels": [{"charges": "+1/0", "above_valence_band_eV": 1.38, "below_conduction_band_eV": 0.09, "kind": "shallow donor"}], "formation_energy_with_fermi_level_at_valence_band_top_eV": {"+1": 1.75, "0": 3.13}, "formation_energy_with_fermi_level_in_mid_gap_eV": 2.48, "growth_for_these_energies": {"favours_the_defect": "most", "chemical_potentials_from_elements_at_0_K_eV": {"K": -1.58}, "in_equilibrium_with": ["solid KMo₂S₄ (structure by analogy)"]}}, "structure": {"cell": {"a": 3.173, "c": 12.435}, "sites": [["Mo", "2c", "1/3", "2/3", 0.25], ["S", "4f", "1/3", "2/3", 0.6249]], "relaxed_in": "r²SCAN+rVV10", "starting_structure": "a measured one from the Crystallography Open Database"}, "ground_state": {"method": "r²SCAN+rVV10", "program": "our DFT code", "energy_above_hull_meV_per_atom": 0, "magnetic_order": "none"}, "notes_on_the_results": {"notes": ["Aligned by the mean electrostatic potential, HSE06's valence-band top lies 0.28 eV below r²SCAN+rVV10's, and its conduction-band bottom 0.18 eV above r²SCAN+rVV10's, whose gap is 1.02 eV with the supercell's settings. Unless it is said below, a deep level stays put while those edges move, so its depth changes by that edge's shift.", "The formation energies and levels are from single points in our DFT code with r²SCAN+rVV10, at the same k-point, on the structures that VASP relaxed: the perfect cell's and the defect's at a charge of +1. The elements' energies are our DFT code's too, as the chemical potentials are. The structures, the spins, the orbitals that decide which states count, the band masses and the changes in the larger supercell are VASP's. So are r²SCAN's own gap and band edges above.", "With r²SCAN+rVV10, VASP also relaxed the states that are stable or nearly so in a larger supercell, of 114 atoms whose images lie 13.8 Å apart, and corrected them likewise. That changed their energies by +0.21 eV at +1. The results include those changes, while the structures and any other state's energy are the first cell's. Counting from the valence-band top, the first cell alone gave (+1/0) shallow, about 0.09 eV from the conduction-band bottom by a hydrogen-like model. A still larger cell might move the formation energy by up to as much again, either way.", "The level (+1/0) is shallow: no deeper state of its electron was found by a search that began in PBEsol, and a hydrogen-like model with a calculated band mass of 0.78 free-electron masses binds it by roughly 0.09 eV.", "At a charge of +1, it has 6 S at 2.67 Å.", "From its element at 0 K, whatever else that would form, it costs 1.58 eV less.", "The supercell's shape and volume were held, and the strain around this K reaches its images, so the formation energies may be too high or too low.", "The functionals r²SCAN+rVV10, HSE06 and DD-RSH-CAM agree that this defect can turn positive (a donor level), and that it is stable at a charge of +1 and 0. A level counts here however deep it is, and needn't dope the crystal. The one level that can be compared is (+1/0): r²SCAN+rVV10 and HSE06 make it shallow by the same hydrogen-like model, and differ by under 1% of the gap. Levels that aren't settled in DD-RSH-CAM are left out of this comparison, and the functionals may differ more on those. These results aren't independent: each hybrid starts from r²SCAN+rVV10's structures and spins and tries no other charge, and r²SCAN+rVV10 takes HSE06's band edges. The programs differ too, since r²SCAN+rVV10's energies are our DFT code's and a hybrid's are VASP's, which can account for part of any disagreement.", "The remaining notes are on the crystal's structure and ground state.", "At its size, the gap in r²SCAN+rVV10 is typically 20 to 40% too narrow, by our tests, and can be under half the real one."]}, "run_times": {"this_property": ["Our DFT code, r²SCAN single point, 2 runs (6 atoms): 4 s (98 k-points) and 9 s (432 k-points) on 4 vCPUs (Intel Xeon).", "Our DFT code, r²SCAN single point with band energies, 4 runs (6 atoms): from 7 s (98 k-points, bands at 8 k-points) to 11 s (98 k-points, bands at 79 k-points) on 4 vCPUs (Intel Xeon), summing to 34 s.", "Our DFT code, HSE06 single point with band energies (6 atoms, 243 k-points, bands at 4 k-points): 47 s on 16 vCPUs (Intel Xeon).", "Our DFT code, r²SCAN DFPT Γ-point phonons, permittivity and Born charges with their ground state (6 atoms, 243 k-points, further k-points of its own for the field's response): 12 s on 16 vCPUs (Intel Xeon).", "pydefect, finite-size charge corrections, 9 runs: 2 to 3 s each on 4 vCPUs, summing to 22 s.", "Our DFT code, r²SCAN+rVV10 single point, 2 runs (1 k-point): 19 s (54 atoms) and 22 s (55 atoms, charged cell) on 4 vCPUs (Intel Xeon).", "Our DFT code, r²SCAN+rVV10 single point with band energies (6 atoms, 243 k-points, bands at 4 k-points): 7 s on 4 vCPUs (Intel Xeon).", "Its runs, timed or not, include those on the perfect crystal, and any on an element, but not those behind its hull of competing phases."]}}